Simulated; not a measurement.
{"formula": "La6SiSe3S2", "space_group": "C2/m", "property": "surface energy and work function", "of": {"face": "(1 1 -2)", "termination": "La6SiSe3S2, with La6SiSe3S2 at 3.02 Å beneath it as cut"}, "method": {"name": "r²SCAN+rVV10 on a slab", "program": "dft", "known_error": "In our r²SCAN tests, work functions were 0.2 eV too low on average and up to 0.7 (37 faces of 16 crystals), and five elements' mean surface energies within 21% of measurement; compounds' are untested."}, "notes": ["The surface stress is rough: in our test on one face of a metal, it went from 0.8 to 1.9 N/m with the mesh and the thickness.", "The cut breaks 5.5 La–Se (3.07 to 3.09 Å), 3.6 La–S (2.96 to 2.98 Å) and 1.8 La–Si (2.98 Å) bonds per nm², for the two new faces together.", "The slab is bare and stoichiometric. A learned potential (PET-OMat) chose its cut and starting positions, from which r²SCAN+rVV10 relaxed it. A reconstruction may have been missed, and no other thickness was tried."], "values": {"surface_energy_J_per_m2": 0.77, "work_function_eV": 2.5, "tensile_surface_stress_averaged_over_directions_N_per_m": 1.0, "outer_atoms_move_out_from_slab_middle_A": {"La": {"least": -0.22, "greatest": -0.06}, "Se": 0.11, "S": 0.0, "Si": 0.08}}, "structure": {"cell": {"a": 18.692, "b": 4.268, "c": 8.563, "beta": 104.11}, "sites": [["La", "4i", 0.1633, 0, 0.0901], ["La", "4i", 0.1697, 0, 0.5742], ["La", "4i", 0.4968, 0, 0.7561], ["Si", "2a", 0, 0, 0], ["Se", "2c", 0, 0, 0.5], ["Se", "4i", 0.3333, 0, 0.1693], ["S", "4i", 0.332, 0, 0.6654]], "relaxed_in": "r²SCAN+rVV10", "starting_structure": "a calculated one from the Alexandria database", "slab": {"atoms": 48, "thickness_A": 12.1, "surface_cell": {"a": 9.59, "b": 12.09, "gamma": 71.0}}}, "ground_state": {"method": "r²SCAN+rVV10", "program": "dft", "energy_above_hull_meV_per_atom": 18, "magnetic_order": "none"}, "run_times": {"this_property": ["The learned potential PET-OMat, first guess at the structure, which DFT may not use (12 atoms): 12 s on 4 vCPUs (AMD EPYC).", "The learned potential PET-OMat, screening and relaxations of candidate slabs, 3 runs (at most 112 atoms): from 31 s (1 face) to 3.2 min (17 faces) on 16 vCPUs, summing to 4.7 min.", "r²SCAN+rVV10 relaxation in a fixed cell, 5 runs (cell with vacuum): from 25 s (24 atoms, 45 k-points, 5 steps) to 4.2 min (48 atoms, 18 k-points, 5 steps) on 16 vCPUs, summing to 8.4 min.", "r²SCAN+rVV10 single point, 9 runs: from 24 s (24 atoms, 91 k-points, cell with vacuum) to 4.0 min (48 atoms, 39 k-points, cell with vacuum) on 16 vCPUs, summing to 15 min.", "Together these used 7.5 vCPU-hours.", "These runs were for 5 cuts of its faces together."]}}